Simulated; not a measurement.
{"material": "anatase TiO₂ with 2 In for Ti and 2 F for O in 8 formula units, in the lowest arrangement found, stress-free", "wanted": "its permittivity, soft modes and gap, as a capacitor's dielectric", "series": ["anatase TiO₂ with 2 M for Ti and 2 F for O in 8 formula units, in the lowest arrangement found, stress-free: M changes", "anatase TiO₂ with 2 In for Ti in 8 formula units, made neutral, in the lowest arrangement found, stress-free: what makes it neutral changes", "anatase TiO₂ with n times 1 In for Ti and 1 F for O, in the lowest arrangement found, stress-free: the share changes"], "method": "Plane-wave PAW DFT in VASP 6.6.1 (a patched build, r10), at 0 K and without spin, in a neutral periodic cell, Ti₆In₂O₁₄F₂. It has a cutoff of 600 eV, mostly the GW potentials, a correction for Pulay stress, and 8 k-points, moved a quarter of a step off Γ. The learned potential PET-MAD relaxed all 90 distinct arrangements of the added and missing atoms. It then searched for distortions from 222 shaken starts, and PBEsol relaxed its lowest 2 minima and went on from the lowest. The arrangements had two searches, of which the second and longer favoured symmetric ones, and replaced the first only if PBEsol put it 3 meV per formula unit lower. As the cell repeats, its added In atoms form endless sheets of sites under 4 Å apart. Each functional relaxed the atoms and the lattice itself, and went on downhill wherever a vibration at Γ was unstable, alone or with a strain, whose stiffness was taken from the learned potential. So only distortions with this cell's period were tried. Force constants are by central differences: along all 69 directions in PBEsol, and along the soft and polar ones (15 in r²SCAN+rVV10 and 17 in the LDA) in the others, with PBEsol's between the rest. Optical permittivities and Born charges are by perturbation theory, which VASP doesn't have for meta-GGAs. So each permittivity that is labelled r²SCAN+rVV10 has that functional's structure and forces, but PBEsol's optical part and Born charges on that structure. For fields of 1 MV/cm, the atoms are relaxed at fixed strain under the field's forces on their zero-field Born charges, with the symmetry that the field leaves. Gaps are on a finer mesh through Γ. A hybrid's is for the r²SCAN+rVV10 structure, as PBEsol's gap there plus the hybrid's change from it on a coarse mesh. The dielectric-dependent hybrid is PBE0 with its share of exact exchange set to 1 over PBEsol's mean optical permittivity there.", "definitions": "Permittivities are relative and at fixed strain, for one domain with classical ions at 0 K, and have no part from moving walls, hopping defects or carriers. a, b and c are the conventional axes of the ideal anatase structure, as this cell deforms them. Where it shears them, values along a, b and c are along the three perpendicular directions that lie nearest to them. A mean is a third of the trace. A numerical range is for every force constant being 0.1 eV/Å² stiffer or softer, and a permittivity is given as over a value where a direction that carries a dipole is too flat to resolve. The permittivity between two fields is the change in electric displacement over the change in field, each applied to the relaxed cell. An axis's soft mode is the lowest transverse vibration that gives at least a tenth of the ions' permittivity along it, or else the one that gives most. Where several give about a tenth, a slight change in the forces can change which that is. A negative frequency is an imaginary one. A polar distortion is one that allows a polarisation which the ions on their ideal sites wouldn't, and may be only a dopant's off-centring. Shifts are from the nearest ideal sites, less the anions' mean shift. Their polarisation has no part from the electrons, and includes that of the atoms that move around a dopant or vacancy, which isn't ferroelectricity. Space groups hold within 0.012 Å, and coordinations are Hoppe's effective ones. A cell's framework is the bonds of the cations on Ti's sites, up to 1.3 times each one's mean length. The cell counts as its phase while it keeps most of the ideal framework's bonds, gains few others, and keeps roughly its shape, so it may be tilted, distorted, or rebuilt around a dopant.", "known_errors": ["Against measurements, where the first method is judged by marks that were set beforehand. In these checks alone, a cell with any polar distortion counts as having a 1/ε of 0, since none of the measured crystals is ferroelectric.", "1/ε of rutile, anatase, SnO₂ and GeO₂ at room temperature, in r²SCAN+rVV10, PBEsol and the LDA: 7 values are off by a mean 27%, 31% and 21%, or with signs −23%, −31% and −19% (mark 20%). That misses.", "1/ε of rutile, titanates and BaZrO₃ under 50 K, in r²SCAN+rVV10, PBEsol and the LDA: 6 values are off by a mean 32%, 49% and 31%, or with signs −27%, −49% and −2.7% (mark 20%). That misses.", "1/ε between undoped oxides or their axes, in r²SCAN+rVV10, PBEsol and the LDA: 20 changes are off by 23%, 24% and 26% of their mean size (mark 50%); the sign is right in 20, 20 and 20 of 20 (mark 80%). That passes. Scored again afterwards, with each polar cell's own permittivity: 20 changes are off by 24%, 26% and 26% of their mean size; the sign is right in 20, 19 and 20 of 20.", "1/ε with doping or alloying, in rutile, perovskites and MgO, where Al in rutile has only a sign, in r²SCAN+rVV10, PBEsol and the LDA: 7 changes are off by 132%, 122% and 136% of their mean size (mark 50%); the sign is right in 8, 5 and 7 of 10 (mark 80%). That misses. Scored again afterwards, with each polar cell's own permittivity: 7 changes are off by 62%, 72% and 63% of their mean size; the sign is right in 8, 6 and 7 of 10.", "SrTiO₃'s permittivity between ±1 MV/cm at room temperature, from a fit that is probably extrapolated, and which of two directions in rutile a field lowers more, in r²SCAN+rVV10, PBEsol and the LDA: 1 value is off by 39%, 54% and 17%, or with signs 39%, 54% and 17% (mark 30%); the sign is right in 1, 1 and 1 of 1 (mark 100%). That misses.", "Undoped oxides' soft modes at room temperature, in r²SCAN+rVV10, PBEsol and the LDA: 11 values are off by a mean 17%, 27% and 15%, or with signs −14%, −27% and −9% (mark 15%). That misses.", "Undoped oxides' lattice constants at room temperature, in r²SCAN+rVV10, PBEsol and the LDA: 12 values are off by a mean 0.2%, 0.3% and 1.2%, or with signs −0.2%, −0.3% and −1.2% (mark 0.5%). That passes.", "Undoped oxides' optical permittivity, which for the first method is PBEsol's on its structure, in r²SCAN+rVV10, PBEsol and the LDA: 7 values are off by a mean 15%, 16% and 15%, or with signs 15%, 16% and 15% (mark 10%). That misses.", "Undoped oxides' gaps, mostly optical ones, in HSE06, the dielectric-dependent hybrid, r²SCAN+rVV10, PBEsol and the LDA: 18 values are off by a mean 8%, 6%, 29%, 42% and 40%, or with signs −2.6%, 3.0%, −29%, −42% and −40% (mark 10%); 11 changes are off by 38%, 20%, 38%, 48% and 43% of their mean size (mark 50%); the sign is right in 10, 11, 10, 9 and 10 of 11 (mark 80%). That passes.", "A ferroelectric cell's permittivity is that of one frozen domain. So a dopant or strain that makes it more polar can lower it here, and yet raise it at room temperature, by bringing the Curie point nearer. No such permittivity has a check against measurements.", "A finer k-mesh moved a soft mode's force constant by up to 0.1 eV/Å² in rutile, anatase and SrTiO₃, which is about 3% of a permittivity of 100, and 30% of one of 1,000. Equivalent axes can differ by as much. Four cases were repeated whole on finer meshes, which moved their gaps by under 1%.", "In the first 63 repeats in Quantum ESPRESSO, with other potentials, PBEsol's 1/ε differed by a median 3%. Soft crystals differed more: KTaO₃'s permittivity was about 330 here and 2,500 there, and BaO's 109 and 75.", "A doped cell is one arrangement, and not an average over them. So the arrangement, and the cell's shape, can decide the sign of a change, and of a trend with the share.", "The learned potential slightly favours polar forms. Of the first 135 cells that were searched again from another seed, two ended lower, by 1 and 4 meV per formula unit. "], "static_permittivity_along_a_b_c": {"r²SCAN+rVV10": [48.0, 48.0, 22.8], "PBEsol": [51.6, 51.6, 24.1], "LDA": [40.5, 40.5, 22.5]}, "mean_static_permittivity": {"r²SCAN+rVV10": 39.6, "PBEsol": 42.4, "LDA": 34.5}, "optical_permittivity_along_a_b_c": {"PBEsol on the r²SCAN+rVV10 structure": [5.57, 5.57, 5.52], "PBEsol": [5.56, 5.56, 5.52], "LDA": [5.58, 5.58, 5.51]}, "along b (the most polarisable axis in PBEsol)": {"static_permittivity's_numerical_range": {"r²SCAN+rVV10": [46.7, 49.5], "PBEsol": [50.3, 53.1], "LDA": [39.8, 41.4]}, "permittivity_between_fields_of_±1_MV_per_cm": {"r²SCAN+rVV10": 47.3, "PBEsol": 50.5, "LDA": 40.3}, "polarisation_gained_in_each_field_uC_per_cm2": {"r²SCAN+rVV10": [4.1, 4.1], "PBEsol": [4.39, 4.39], "LDA": [3.48, 3.48]}, "energy_stored_in_each_field_J_per_cm3": {"r²SCAN+rVV10": [2.03, 2.03], "PBEsol": [2.17, 2.17], "LDA": [1.73, 1.73]}}, "soft_mode_along_a_b_c_per_cm": {"r²SCAN+rVV10": [156, 156, 174], "PBEsol": [150, 150, 170], "LDA": [157, 157, 174]}, "its_share_of_the_ions'_permittivity": {"r²SCAN+rVV10": [0.14, 0.14, 0.32], "PBEsol": [0.12, 0.12, 0.33], "LDA": [0.11, 0.11, 0.32]}, "the_cell's_lowest_and_highest_optical_vibration_per_cm": {"PBEsol": [59, 820]}, "gap_eV": {"r²SCAN+rVV10": 2.52, "PBEsol": 2.14, "LDA": 2.12, "HSE06": 3.68, "dielectric-dependent hybrid": 3.77}, "dielectric-dependent_hybrid's_share_of_exact_exchange": 0.18, "space_group": {"r²SCAN+rVV10": "P-42_1m", "PBEsol": "P-42_1m", "LDA": "P-42_1m"}, "a_b_c_A": {"r²SCAN+rVV10": [3.808, 3.808, 10.199], "PBEsol": [3.805, 3.805, 10.241], "LDA": [3.773, 3.773, 10.148]}, "angles_deg": {"r²SCAN+rVV10": [90.0, 90.0, 90.0], "PBEsol": [90.0, 90.0, 90.0], "LDA": [90.0, 90.0, 90.0]}, "volume_per_formula_unit_A3": {"r²SCAN+rVV10": 36.98, "PBEsol": 37.07, "LDA": 36.12}, "mean_polar_shift_of_Ti_along_a_b_c_A": {"r²SCAN+rVV10": [0.0, 0.0, 0.0], "PBEsol": [0.0, 0.0, 0.0], "LDA": [0.0, 0.0, 0.0]}, "what_explains_them_in_r²SCAN+rVV10": {"by_element": {"Ti": {"mean_bond_A": 1.939, "shortest_bond_A": 1.847, "coordination": 5.9, "largest_shift_A": 0.21, "mean_PBEsol_born_charge_along_a_b_c_e": [6.31, 6.31, 5.58]}, "In": {"mean_bond_A": 2.104, "shortest_bond_A": 2.047, "coordination": 4.8, "largest_shift_A": 0.11, "mean_PBEsol_born_charge_along_a_b_c_e": [3.18, 3.18, 4.12]}, "O": {"largest_shift_A": 0.41, "mean_PBEsol_born_charge_along_a_b_c_e": [-2.85, -2.85, -2.84]}, "F": {"largest_shift_A": 0.52, "mean_PBEsol_born_charge_along_a_b_c_e": [-2.14, -2.14, -1.01]}}, "framework's_bonds": {"ideal": 48, "lost": 2, "new": 0}, "valence_edge": {"over_the_mean_potential_at_the_oxygen_cores_eV": 122.31, "elements'_shares": {"O": 0.92}}, "conduction_edge": {"over_the_mean_potential_at_the_oxygen_cores_eV": 124.83, "elements'_shares": {"Ti": 0.98}}}, "changes": {"from": "anatase TiO₂, stress-free", "1000 over the mean static permittivity": {"r²SCAN+rVV10": 4.3, "PBEsol": 4.3, "LDA": 6.6, "methods_agree_on_the_sign": "yes"}, "the permittivity between fields of ±1 MV/cm along the most polarisable axis": {"r²SCAN+rVV10": -10.0, "PBEsol": -12.1, "LDA": -12.8, "methods_agree_on_the_sign": "yes"}, "the gap, in eV": {"r²SCAN+rVV10": -0.03, "PBEsol": 0.0, "LDA": 0.01, "HSE06": -0.01, "dielectric-dependent hybrid": 0.27, "methods_agree_on_the_sign": "no"}}, "r²SCAN+rVV10_structure": {"cell_A": [[3.808, 3.808, 0.0], [3.808, -3.808, 0.0], [0.0, 0.0, -10.199]], "fractional_positions": {"Ti": "0.9881 0.5119 0.5190; 0.5119 0.9881 0.5190; 0.0119 0.0119 0.9810; 0.2500 0.7500 0.7500; 0.7500 0.2500 0.7500; 0.4881 0.4881 0.9810", "In": "0.2500 0.2500 0.2388; 0.7500 0.7500 0.2612", "O": "0.0117 0.4883 0.3315; 0.9906 0.5094 0.7134; 0.0094 0.0094 0.7866; 0.4883 0.0117 0.3315; 0.2500 0.2500 0.0153; 0.5094 0.9906 0.7134; 0.9883 0.9883 0.1685; 0.2500 0.7500 0.5559; 0.2500 0.7500 0.9441; 0.4906 0.4906 0.7866; 0.7500 0.2500 0.5559; 0.7500 0.7500 0.4847; 0.7500 0.2500 0.9441; 0.5117 0.5117 0.1685", "F": "0.2500 0.2500 0.5089; 0.7500 0.7500 0.9911"}}, "run_times": ["a search with the learned potential PET-MAD (24 atoms): 184 s on 16 vCPUs (AMD EPYC).", "a search with the learned potential PET-MAD (24 atoms): 416 s on 32 vCPUs (AMD EPYC).", "PBEsol relaxation in VASP, 3 runs (24 atoms): 159 to 223 s each on 16 vCPUs (AMD EPYC).", "PBEsol forces on displaced atoms in VASP (24 atoms): 1,738 s on 16 vCPUs (AMD EPYC).", "r²SCAN+rVV10 relaxation in VASP (24 atoms): 1,270 s on 16 vCPUs (AMD EPYC).", "PBEsol permittivity and Born charges by perturbation theory in VASP, 2 runs (24 atoms): 927 to 1,127 s each on 16 vCPUs (AMD EPYC).", "r²SCAN+rVV10 forces on displaced atoms in VASP (24 atoms): 1,445 s on 16 vCPUs (Intel Xeon).", "r²SCAN+rVV10 relaxation under constant forces in VASP (24 atoms): 1,013 s on 16 vCPUs (AMD EPYC).", "r²SCAN+rVV10 levels on a fine mesh in VASP (24 atoms): 665 s on 16 vCPUs (AMD EPYC).", "PBEsol relaxation under constant forces in VASP (24 atoms): 237 s on 16 vCPUs (AMD EPYC).", "PBEsol levels on a fine mesh in VASP, 2 runs (24 atoms): 269 to 281 s each on 16 vCPUs (Intel Xeon).", "LDA relaxation in VASP (24 atoms): 274 s on 16 vCPUs (AMD EPYC).", "LDA forces on displaced atoms in VASP, 2 runs (24 atoms): 101 to 390 s each on 16 vCPUs (AMD EPYC, Intel Xeon).", "LDA permittivity and Born charges by perturbation theory in VASP (24 atoms): 1,039 s on 16 vCPUs (AMD EPYC).", "LDA relaxation under constant forces in VASP (24 atoms): 182 s on 16 vCPUs (AMD EPYC).", "LDA levels on a fine mesh in VASP (24 atoms): 206 s on 16 vCPUs (AMD EPYC).", "HSE06 single point in VASP (24 atoms): 686 s on 32 vCPUs (Intel Xeon).", "dielectric-dependent hybrid single point in VASP (24 atoms): 440 s on 32 vCPUs (Intel Xeon)."]}